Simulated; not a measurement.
{"formula": "BaFe2Nb2(PO4)6", "space_group": "P2_1/c", "property": "orbital make-up of the electronic states", "method": {"name": "r²SCAN+U (U = 2.5 eV on Fe), with Löwdin's projections of the states", "program": "our DFT code", "known_error": "In our tests on eleven compounds of Cr to Ni, VASP's U, which acts on other orbitals than our DFT code's, gave the d states 1 to 9 points more of the valence edge, in one made the lowest empty state another band's, and moved the d states' centre up by up to 0.4 eV and the anion's p down by up to 0.6 in the five where those were compared, while another choice of orbitals often changes a share by 10 to 60% of itself."}, "notes": ["Our DFT code projects the states on free atoms' orbitals, made orthogonal by Löwdin's method, and our own script averages over energy, so counts and shares are approximate.", "A shell's centre is the mean energy of the middle 80% of its filled states, over all its element's atoms, and its marks are the means around their 10% and 90% points. Its count includes its share of the bonds, so a formally empty shell has one too.", "What a shell has below the lowest energy that is counted, as in the 2s bands of N, O and F, is left out, so its count can be short.", "Energies are from the valence-band top, and states are counted down to −12 eV, or −17 for Ba 5p. A shell may have gaps between its marks, so its centre is a mean and needn't be a level. Weight in a distant band can pull a mark far out, and the centre too.", "The U lowers the filled states of the shell that it acts on and raises the empty ones, so these figures depend on its size.", "The shares of the highest filled and the lowest empty state are means over any states that are degenerate with them. Those within 0.3 eV can differ, since a flatter band nearby can outweigh that state.", "The rest of the states lies in shells that aren't named, such as most elements' outer s, or in no orbital, as between the atoms. Most metals' empty p shells aren't projected on, so their neighbours' counts and shares take in part of that weight.", "The empty d shell of Ba is projected on for the shares, and not for the counts.", "The d shell of Ba is wide enough to take in part of the neighbours' states, so its weight in the filled states can be too high.", "These states are calculated without spin–orbit coupling, which would split Ba 5p.", "The remaining notes are on the crystal's structure and ground state.", "In our tests on oxides, the gap in r²SCAN with a U missed measured ones by 0.5 eV on average, and was about as often too wide as too narrow.", "r²SCAN+U can choose the wrong magnetic order, or give one to a crystal that really has none."], "structure": {"cell": {"a": 12.521, "b": 8.512, "c": 9.21, "beta": 95.4}, "sites": [["Ba", "2a", 0, 0, 0], ["Fe", "4e", 0.1483, 0.0009, 0.6908], ["Nb", "4e", 0.3521, 0.5009, 0.7861], ["P", "4e", 0.1063, 0.1465, 0.3551], ["P", "4e", 0.2426, 0.7172, 0.4952], ["P", "4e", 0.3895, 0.1387, 0.634], ["O", "4e", 0.0058, 0.0647, 0.286], ["O", "4e", 0.1072, 0.18, 0.8159], ["O", "4e", 0.1169, 0.1358, 0.5204], ["O", "4e", 0.1608, 0.6935, 0.0752], ["O", "4e", 0.1833, 0.6033, 0.3908], ["O", "4e", 0.2016, 0.0651, 0.2855], ["O", "4e", 0.3031, 0.0471, 0.698], ["O", "4e", 0.317, 0.6239, 0.611], ["O", "4e", 0.3173, 0.6756, 0.9159], ["O", "4e", 0.3846, 0.128, 0.4671], ["O", "4e", 0.3857, 0.1848, 0.1733], ["O", "4e", 0.5, 0.0756, 0.6976]], "relaxed_in": "r²SCAN+U (U = 2.5 eV on Fe)", "starting_structure": "a calculated one from the Materials Project"}, "values": {"filled_shells": {"Ba 5p": {"electrons_per_atom": 6.0, "centre_eV": -10.4, "lower_mark_eV": -10.5, "upper_mark_eV": -9.0}, "Fe 3d": {"electrons_per_atom": 5.6, "centre_eV": -5.75, "lower_mark_eV": -7.7, "upper_mark_eV": -1.9}, "Nb 4d": {"electrons_per_atom": 2.5, "centre_eV": -4.93, "lower_mark_eV": -8.7, "upper_mark_eV": -2.0}, "P 3p": {"electrons_per_atom": 1.0, "centre_eV": -5.29, "lower_mark_eV": -7.2, "upper_mark_eV": -2.4}, "O 2p": {"electrons_per_atom": 5.0, "centre_eV": -3.08, "lower_mark_eV": -6.9, "upper_mark_eV": -0.7}}, "shares_within_0.3_eV_of_the_valence_band_top_percent": {"O 2p": 95, "Fe 3d": 3, "the rest": 2}, "shares_within_0.3_eV_of_the_conduction_band_bottom_percent": {"Fe 3d": 86, "O 2p": 7, "Nb 4d": 4, "P 3p": 1, "the rest": 2}, "shares_of_the_highest_filled_state_percent": {"O 2p": 98, "Fe 3d": 1, "the rest": 1}, "shares_of_the_lowest_empty_state_percent": {"Fe 3d": 87, "O 2p": 6, "Nb 4d": 4, "P 3p": 2, "the rest": 2}}, "ground_state": {"method": "r²SCAN+U", "program": "our DFT code", "energy_above_hull_meV_per_atom": 0, "magnetic_order": "antiferromagnetic"}, "notes_on_the_results": {"notes": ["The highest energy at which Ba 5p holds most of the states is −10.34 eV, and the next band begins 0.95 eV above that."]}, "run_times": {"this_property": ["Our DFT code, r²SCAN+U single point with density of states, 2 runs (70 atoms, 3×3×3 k-mesh, 210-point k-mesh for the density of states, spin-polarised): 16 min each on 16 vCPUs (AMD EPYC).", "Of these, the runs added for the analysis of the shells (methods run: r²SCAN+U) used 4.3 vCPU-hours.", "Of these, the runs added for the analysis of the band edges (methods run: r²SCAN+U) used 4.3 vCPU-hours.", "A calculation may also rest on runs that weren't added for it."]}}